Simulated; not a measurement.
{"series": "Guests making the same hops into vacancies of amorphous WSi₂, in which only the guest changes", "guest": "Ta", "host": "amorphous WSi₂", "what": "One Ta atom on a site of W, hopping into a vacancy of that site's element beside it. A real glass needn't diffuse by vacancies, which can close up, above all when it's warm.", "method": "Plane-wave PAW DFT in our DFT code, in neutral cells at the host's own lattice, with a Gaussian smearing of 0.1 eV and no vibrational terms. r²SCAN relaxed the atoms to about 0.025 eV/Å, and ran climbing-image elastic bands to 0.06, at the one k-point (¼, ¼, ¼) and without the program's default test that a top has only one unstable direction. Its energies are single points with a search for lower electronic states, on a shifted 2×2×2 mesh, with a smooth cutoff centred on 510 eV, and are extrapolated to no smearing. PBEsol and RPBE have the same structures, scaled to the host's volume in that functional, with no relaxation or search of their own, so a very low barrier can come out negative. They start from r²SCAN's state, or for a foreign guest from V to Ni afresh, with a moment on it.", "search": "The learned potential PET-MAD-S 1.6 tried 24 random vacancies, each with up to three of its nearest like atoms. 23 stayed open at both ends of a hop with a barrier, and each took its easiest such hop. r²SCAN ran 12 of them for the host's own atom, and these are among those that it confirmed. So they aren't a fair sample of all its sites, and probably favour that atom over a guest. A guest starts from that atom's band. The potential also relaxed three bowed paths for it, and r²SCAN ran the lowest that went another way, if that was about as low. Other neighbours' hops, and the vacancy's way back round the guest, weren't tried.", "definitions": "The substitution energy is that of exchanging a host atom for the guest, with both elements as reservoirs. It and the binding count from any lower state to which the host relaxed once its atom was put back (host_settled_by_eV). A vacancy's formation energy is against its own element too. The binding is positive where the guest makes the vacancy cheaper to form. The barrier is the path's top over its start. The activation over the host's own atom is the guest's barrier, less that atom's on the same hop and less the binding. An element's reference is its crystal, relaxed in each functional: body-centred cubic Ta; body-centred cubic W. A rate is (kT/h) exp(−barrier/kT), with that prefactor assumed, for a guest that is already at the start. It ignores the hop back, and so is no rate of diffusion. Neighbours lie within 0.45 Å of the sum of the two covalent radii. Charges and volumes are Bader's, and are null where the program warned of unstable basins at or beside the guest, and for Be, whose charges proved erratic. Moments are Hirshfeld's, and in a host that is otherwise no magnet a small one on the cell alone may be an artefact. atoms_near lists those within 3.6 Å of the guest, by their x, y and z from it in Å. band is at the one k-point, and gives each image's distance of the guest from its start in Å, and its energy in eV. Of the other bands, an unfinished one was usually stopped as too high, so its top is no saddle, and one to no well ends under 0.05 eV below its top. band's_warnings are the program's own codes. estimated_change_at_a_relaxed_volume_eV comes from the pressures and the bulk modulus, and isn't included in any value.", "lab_check": "This sort of host hasn't been checked. In metallic glasses, changes between guests in the main method's mean activation over the host's own atom missed those in measured activation energies of diffusion by 105% of their size.", "known_errors": "Sites differ, and one guest's barriers in one host scatter by a median 60% of their mean. A missed path leaves a barrier too high. Twice as many bowed paths from another seed moved 48 barriers by a mean of 0.000 eV (0.0% of their mean size). Going from the one k-point to the mesh moved 1309 barriers of voids and vacancies by a mean of 0.05 eV (5% of their mean size), and a 3×3×3 mesh then moved 16 voids' barriers by a mean of 0.02 eV (1% of their mean size). VASP's r²SCAN, on the same structures, differed from 23 barriers by a mean of 0.005 eV (0.5% of their mean size). The test of a top's order left 13 voids' barriers unchanged, 12 of them in metallic glasses. Three more, in trial cells of nitrides, gave no comparison, as the repeat found a lower start. No larger cell was tried.", "the_host": {"cells": "3 periodic cells with no surface, chosen from four or five for a low energy and no strong Bragg peak, though so small a cell can be partly ordered or demixed. Learned potentials quenched them from the melt (NEP89, under 1 GPa, at about 2 and 10 K/ps). The learned PET-MAD-S 1.6 annealed each briefly and kept whichever of 580 or more local disturbances, swaps of unlike atoms among them, lowered it, and r²SCAN relaxed it to about zero stress. Such a glass can still settle further, and a deposited film can be more porous, less pure or crystalline.", "atoms_in_a_cell": {"Si": 72, "W": 36}, "in_r²SCAN_without_spin": {"density_g_cm3": 9.02, "one_cell's_rough_bulk_modulus_GPa": 180, "states_at_the_Fermi_level_per_eV_and_atom": 0.32, "mean_Bader_charges_e": {"Si": -0.1, "W": 0.2}}}, "over_the_hops": {"on_W_sites": {"substitution_energy_eV": {"count": 4, "mean": {"r²SCAN": -0.44, "PBEsol": -0.4, "RPBE": -0.4}, "r²SCAN's_range": [-0.89, -0.15], "r²SCAN's_standard_error": 0.16, "methods'_agreement_beyond_0.05_eV": {"on_each_member's_sign": {"agree": 4, "disagree": 0}, "on_each_pair's_order": {"agree": 6, "disagree": 0}}}, "binding_to_the_vacancy_eV": {"count": 4, "mean": {"r²SCAN": -0.11, "PBEsol": -0.1, "RPBE": -0.1}, "r²SCAN's_range": [-0.3, 0.03], "r²SCAN's_standard_error": 0.08, "methods'_agreement_beyond_0.05_eV": {"on_each_member's_sign": {"agree": 2, "disagree": 0, "too_close_to_tell": 2}, "on_each_pair's_order": {"agree": 5, "disagree": 0, "too_close_to_tell": 1}}}, "barrier_eV": {"count": 4, "mean": {"r²SCAN": 1.84, "PBEsol": 1.82, "RPBE": 1.74}, "r²SCAN's_range": [1.16, 2.1], "r²SCAN's_standard_error": 0.23, "methods'_agreement_beyond_0.05_eV": {"on_each_member's_sign": {"agree": 4, "disagree": 0}, "on_each_pair's_order": {"agree": 3, "disagree": 0, "too_close_to_tell": 3}}}, "activation_over_the_host's_own_atom_eV": {"count": 4, "mean": {"r²SCAN": -0.4, "PBEsol": -0.42, "RPBE": -0.4}, "r²SCAN's_range": [-0.82, 0.03], "r²SCAN's_standard_error": 0.18, "methods'_agreement_beyond_0.05_eV": {"on_each_member's_sign": {"agree": 3, "disagree": 0, "too_close_to_tell": 1}, "on_each_pair's_order": {"agree": 6, "disagree": 0}}}}}, "hops": [{"hop": 1, "cell": 1, "between_sites_of": "W", "barrier_eV": {"r²SCAN": 2.1, "PBEsol": 2.0, "RPBE": 1.99}, "end_over_start_eV": {"r²SCAN": 0.91, "PBEsol": 0.85, "RPBE": 0.87}, "substitution_energy_eV": {"r²SCAN": -0.26, "PBEsol": -0.24, "RPBE": -0.26}, "binding_to_the_vacancy_eV": {"r²SCAN": -0.18, "PBEsol": -0.15, "RPBE": -0.15}, "activation_over_the_host's_own_atom_eV": {"r²SCAN": -0.82, "PBEsol": -0.72, "RPBE": -0.71}, "barrier_of_the_host's_own_atom_eV": {"r²SCAN": 3.1, "PBEsol": 2.87, "RPBE": 2.85}, "vacancy's_formation_energy_with_no_guest_eV": {"PBEsol": 0.67, "RPBE": 0.39}, "log10_of_the_hop's_rate_per_s": {"100 °C": {"r²SCAN": -15.4, "PBEsol": -14.2, "RPBE": -13.9, "spread": 1.5}, "400 °C": {"r²SCAN": -2.5, "PBEsol": -1.9, "RPBE": -1.7, "spread": 0.8}}, "in_r²SCAN": {"with_no_vacancy": {"distance_from_the_site_Å": 0.0, "neighbours": {"Si": {"count": 9, "shortest_Å": 2.54, "mean_Å": 2.62}, "W": {"count": 2, "shortest_Å": 2.92, "mean_Å": 3.17}}, "charge_e": 0.94, "volume_Å³": 13.7, "moment_μB": 0.0}, "at_the_start": {"neighbours": {"Si": {"count": 9, "shortest_Å": 2.54, "mean_Å": 2.61}, "W": {"count": 1, "shortest_Å": 3.42, "mean_Å": 3.42}}, "charge_e": 0.89, "volume_Å³": 14.4, "moment_μB": 0.0}, "at_the_top": {"neighbours": {"Si": {"count": 11, "shortest_Å": 2.49, "mean_Å": 2.82}, "W": {"count": 2, "shortest_Å": 3.5, "mean_Å": 3.63}}, "charge_e": 1.05, "volume_Å³": 15.3, "moment_μB": 0.0, "atoms_near": "Si -1.72 -1.76 -0.40; Si 1.23 1.54 1.60; Si 1.84 1.25 -1.42; Si -1.34 0.94 -2.17; Si -0.12 -0.35 2.72; Si -2.29 0.30 1.65; Si -0.09 2.65 -1.00; Si 0.10 -0.80 -2.85; Si 2.35 -1.22 1.51; Si -1.59 2.48 0.85; Si 1.07 -2.90 0.21; W 3.36 0.85 0.52"}, "moving_most_across_the_top": "the guest", "at_the_end": {"neighbours": {"Si": {"count": 9, "shortest_Å": 2.56, "mean_Å": 2.72}, "W": {"count": 3, "shortest_Å": 3.09, "mean_Å": 3.33}}, "charge_e": 0.97, "volume_Å³": 15.1, "moment_μB": 0.0}, "jump_Å": 2.54, "neighbours_left_behind": 6, "other_atoms_that_moved_over_1_Å": ["Si 1.1", "Si 1.1"], "band": [[0.0, 0.0], [0.0, 0.04], [0.0, 0.3], [0.0, 0.67], [0.1, 0.96], [0.3, 1.47], [1.0, 2.11], [1.8, 1.72], [2.2, 1.2], [2.5, 1.14], [2.5, 0.94]], "moved_with_spin": false, "rise_in_the_cell's_pressure_from_start_to_top_GPa": -0.34, "estimated_change_at_a_relaxed_volume_eV": {"barrier": 0.0}}}, {"hop": 2, "cell": 1, "between_sites_of": "W", "barrier_eV": {"r²SCAN": 2.08, "PBEsol": 2.11, "RPBE": 1.97}, "end_over_start_eV": {"r²SCAN": -1.68, "PBEsol": -1.49, "RPBE": -1.41}, "substitution_energy_eV": {"r²SCAN": -0.44, "PBEsol": -0.4, "RPBE": -0.41}, "binding_to_the_vacancy_eV": {"r²SCAN": 0.03, "PBEsol": 0.01, "RPBE": 0.01}, "activation_over_the_host's_own_atom_eV": {"r²SCAN": -0.28, "PBEsol": -0.33, "RPBE": -0.28}, "barrier_of_the_host's_own_atom_eV": {"r²SCAN": 2.32, "PBEsol": 2.43, "RPBE": 2.23}, "vacancy's_formation_energy_with_no_guest_eV": {"r²SCAN": 2.34, "PBEsol": 2.19, "RPBE": 1.98}, "log10_of_the_hop's_rate_per_s": {"100 °C": {"r²SCAN": -15.1, "PBEsol": -15.7, "RPBE": -13.7, "spread": 2.0}, "400 °C": {"r²SCAN": -2.4, "PBEsol": -2.7, "RPBE": -1.6, "spread": 1.1}}, "in_r²SCAN": {"with_no_vacancy": {"distance_from_the_site_Å": 0.1, "neighbours": {"Si": {"count": 8, "shortest_Å": 2.5, "mean_Å": 2.68}, "W": {"count": 5, "shortest_Å": 2.71, "mean_Å": 2.92}}, "charge_e": 0.91, "volume_Å³": 13.4, "moment_μB": 0.0}, "at_the_start": {"neighbours": {"Si": {"count": 8, "shortest_Å": 2.53, "mean_Å": 2.68}, "W": {"count": 4, "shortest_Å": 2.71, "mean_Å": 2.88}}, "charge_e": 0.91, "volume_Å³": 13.7, "moment_μB": 0.0}, "at_the_top": {"neighbours": {"Si": {"count": 6, "shortest_Å": 2.44, "mean_Å": 2.71}, "W": {"count": 4, "shortest_Å": 2.95, "mean_Å": 3.08}}, "charge_e": 0.95, "volume_Å³": 16.0, "moment_μB": 0.0}, "moving_most_across_the_top": "the guest", "at_the_end": {"neighbours": {"Si": {"count": 11, "shortest_Å": 2.55, "mean_Å": 2.71}, "W": {"count": 1, "shortest_Å": 3.39, "mean_Å": 3.39}}, "charge_e": 0.96, "volume_Å³": 14.1, "moment_μB": 0.0}, "jump_Å": 3.0, "neighbours_left_behind": 7, "other_atoms_that_moved_over_1_Å": [], "band": [[0.0, 0.0], [0.0, 0.17], [0.1, 1.01], [0.1, 1.01], [0.0, 0.23], [0.0, 0.03], [0.3, 0.59], [1.2, 2.21], [2.0, 1.55], [2.7, -0.32], [3.0, -1.5]], "moved_with_spin": false, "rise_in_the_cell's_pressure_from_start_to_top_GPa": 0.18, "estimated_change_at_a_relaxed_volume_eV": {"barrier": 0.0}}}, {"hop": 3, "cell": 2, "between_sites_of": "W", "barrier_eV": {"r²SCAN": 1.16, "PBEsol": 1.12, "RPBE": 1.03}, "end_over_start_eV": {"r²SCAN": 0.05, "PBEsol": -0.12, "RPBE": -0.06}, "substitution_energy_eV": {"r²SCAN": -0.89, "PBEsol": -0.8, "RPBE": -0.8}, "binding_to_the_vacancy_eV": {"r²SCAN": -0.3, "PBEsol": -0.29, "RPBE": -0.27}, "activation_over_the_host's_own_atom_eV": {"r²SCAN": 0.03, "PBEsol": -0.19, "RPBE": -0.16}, "barrier_of_the_host's_own_atom_eV": {"r²SCAN": 1.42, "PBEsol": 1.6, "RPBE": 1.46}, "vacancy's_formation_energy_with_no_guest_eV": {"PBEsol": 1.51, "RPBE": 1.26}, "log10_of_the_hop's_rate_per_s": {"100 °C": {"r²SCAN": -2.7, "PBEsol": -2.3, "RPBE": -1.1, "spread": 1.6}, "400 °C": {"r²SCAN": 4.5, "PBEsol": 4.8, "RPBE": 5.4, "spread": 0.9}}, "in_r²SCAN": {"with_no_vacancy": {"distance_from_the_site_Å": 0.1, "neighbours": {"Si": {"count": 6, "shortest_Å": 2.55, "mean_Å": 2.67}, "W": {"count": 6, "shortest_Å": 2.75, "mean_Å": 3.03}}, "charge_e": 1.08, "volume_Å³": 14.2, "moment_μB": 0.0}, "at_the_start": {"neighbours": {"Si": {"count": 6, "shortest_Å": 2.51, "mean_Å": 2.61}, "W": {"count": 5, "shortest_Å": 2.87, "mean_Å": 3.12}}, "charge_e": 1.01, "volume_Å³": 14.8, "moment_μB": 0.0}, "at_the_top": {"neighbours": {"Si": {"count": 9, "shortest_Å": 2.61, "mean_Å": 2.81}, "W": {"count": 3, "shortest_Å": 3.16, "mean_Å": 3.28}}, "charge_e": 1.06, "volume_Å³": 15.8, "moment_μB": 0.0, "atoms_near": "Si -1.15 -1.33 1.93; Si -0.93 -2.37 -0.55; Si 2.03 1.33 1.05; Si 0.54 1.63 -2.06; Si 1.55 -2.32 0.45; Si 2.64 -0.65 -0.88; Si -2.39 1.68 -0.07; Si -0.04 -0.67 -2.91; Si 1.07 -1.29 2.65; W -2.99 -0.82 -0.61; W -1.90 0.92 -2.40; Si -0.59 1.34 3.05; W -2.78 0.49 2.06"}, "moving_most_across_the_top": "the guest", "at_the_end": {"neighbours": {"Si": {"count": 8, "shortest_Å": 2.56, "mean_Å": 2.66}, "W": {"count": 3, "shortest_Å": 3.07, "mean_Å": 3.13}}, "charge_e": 0.97, "volume_Å³": 15.0, "moment_μB": 0.0}, "jump_Å": 2.6, "neighbours_left_behind": 6, "other_atoms_that_moved_over_1_Å": [], "band": [[0.0, 0.0], [0.8, 0.45], [1.2, 0.37], [1.3], [1.9, 1.15], [2.4, 0.59], [2.6, 0.14], [2.6, 0.18], [2.4, 0.35], [2.5, 0.26], [2.6, 0.12]], "moved_with_spin": false, "rise_in_the_cell's_pressure_from_start_to_top_GPa": 0.09, "estimated_change_at_a_relaxed_volume_eV": {"barrier": 0.0}}}, {"hop": 4, "cell": 3, "between_sites_of": "W", "end_over_start_eV": {"r²SCAN": -0.71, "PBEsol": -0.49, "RPBE": -0.54}, "substitution_energy_eV": {"r²SCAN": -0.15, "PBEsol": -0.15, "RPBE": -0.16}, "binding_to_the_vacancy_eV": {"r²SCAN": 0.0, "PBEsol": 0.01, "RPBE": 0.02}, "activation_over_the_host's_own_atom_eV": {"r²SCAN": -0.52, "PBEsol": -0.45, "RPBE": -0.44}, "barrier_of_the_host's_own_atom_eV": {"r²SCAN": 2.56, "PBEsol": 2.48, "RPBE": 2.4}, "vacancy's_formation_energy_with_no_guest_eV": {"r²SCAN": 1.39, "PBEsol": 1.53, "RPBE": 1.28}, "log10_of_the_hop's_rate_per_s": {"100 °C": {"r²SCAN": -14.7, "PBEsol": -14.7, "RPBE": -13.8, "spread": 0.9}, "400 °C": {"r²SCAN": -2.1, "PBEsol": -2.2, "RPBE": -1.7, "spread": 0.5}}, "in_r²SCAN": {"with_no_vacancy": {"distance_from_the_site_Å": 0.1, "neighbours": {"Si": {"count": 9, "shortest_Å": 2.49, "mean_Å": 2.62}, "W": {"count": 3, "shortest_Å": 3.08, "mean_Å": 3.19}}, "charge_e": 0.91, "volume_Å³": 13.7, "moment_μB": 0.0}, "at_the_start": {"neighbours": {"Si": {"count": 9, "shortest_Å": 2.51, "mean_Å": 2.63}, "W": {"count": 2, "shortest_Å": 3.11, "mean_Å": 3.19}}, "charge_e": 0.91, "volume_Å³": 14.3, "moment_μB": 0.0}, "at_the_top": {"neighbours": {"Si": {"count": 8, "shortest_Å": 2.38, "mean_Å": 2.68}, "W": {"count": 2, "shortest_Å": 2.9, "mean_Å": 3.09}}, "charge_e": null, "moment_μB": 0.0, "atoms_near": "Si 1.58 -0.48 1.72; Si -0.84 1.50 -1.89; Si -1.56 -0.94 -1.84; Si -2.22 -1.32 0.40; Si 1.45 0.05 -2.20; Si 1.60 1.74 1.39; Si -0.80 -0.67 2.55; W 1.40 2.34 -1.00; Si 2.00 -2.45 -0.06; W 3.24 -0.24 -0.34; Si -2.96 0.83 1.66; Si -1.03 1.73 2.93"}, "moving_most_across_the_top": "the guest", "at_the_end": {"neighbours": {"Si": {"count": 10, "shortest_Å": 2.5, "mean_Å": 2.68}, "W": {"count": 3, "shortest_Å": 3.26, "mean_Å": 3.35}}, "charge_e": 0.99, "volume_Å³": 14.1, "moment_μB": 0.0}, "jump_Å": 2.94, "neighbours_left_behind": 7, "other_atoms_that_moved_over_1_Å": [], "band": [[0.0, 0.0], [0.1, 0.08], [0.4, 0.99], [1.1, 0.34], [0.5, 1.01], [0.1, 0.24], [0.0, 0.02], [0.3, 0.7], [1.6, 2.13], [2.8, -0.31], [2.9, -0.71]], "moved_with_spin": false, "rise_in_the_cell's_pressure_from_start_to_top_GPa": 0.38, "estimated_change_at_a_relaxed_volume_eV": {"barrier": 0.01}}}], "run_times": ["r²SCAN relaxations and elastic bands in our DFT code, for a hop into a vacancy, 4 runs (107 atoms): 31 to 55 s each on one H200.", "searches for lower electronic states, and single points in r²SCAN, PBEsol and RPBE, in our DFT code, 6 runs (107 to 108 atoms): 21 to 77 s each on one H200.", "a search for paths on the learned potential PET-MAD-S 1.6, 4 runs (107 atoms): 469 to 511 s each on 4 vCPUs (AMD EPYC).", "r²SCAN relaxations and elastic bands in our DFT code, for a hop into a vacancy, 4 runs (107 atoms): 594 to 991 s each on 16 vCPUs (AMD EPYC 9755, Intel Xeon, Intel Xeon Platinum 8488C).", "searches for lower electronic states, and single points in r²SCAN, PBEsol and RPBE, in our DFT code, 8 runs (107 to 108 atoms): 338 to 3,743 s each on 16 vCPUs (AMD EPYC, AMD EPYC 9755, Intel Xeon).", "r²SCAN relaxations in our DFT code, of a guest on the host's site, 4 runs (108 atoms): 69 to 78 s each on 8 vCPUs (AMD EPYC).", "r²SCAN relaxation of an element's crystal in our DFT code, 2 runs (1 atoms): 9 to 11 s each on 8 vCPUs (AMD EPYC).", "PBEsol relaxation of an element's crystal in our DFT code, 2 runs (1 atoms): 7 to 8 s each on 8 vCPUs (AMD EPYC).", "RPBE relaxation of an element's crystal in our DFT code, 2 runs (1 atoms): 8 to 9 s each on 8 vCPUs (AMD EPYC).", "searches for lower electronic states, and single points in r²SCAN, PBEsol and RPBE, in our DFT code (108 atoms): 27 s on one H100."]}